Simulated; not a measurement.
{"formula": "Rb3Dy3ZrS8", "space_group": "R-3m", "property": "band gap", "method": {"name": "HSE06, without phonons or spin–orbit coupling", "program": "our DFT code", "known_error": "In our tests on six semiconductors with 4f electrons in the core, HSE06's gap was narrower than the measured one, mostly an edge of absorption, by 0.35 eV on average and by up to 0.6."}, "notes": ["Real 4f levels can lie within the gap, and absorb light below it.", "The remaining notes are on the crystal's structure and ground state.", "Dy is calculated as trivalent, with its 4f electrons held in the core, so their moment and levels are left out. Its PAW file is pslibrary's, regenerated with an added f projector that was set by agreement with VASP."], "structure": {"cell": {"a": 7.889, "c": 23.203}, "sites": [["Rb", "9d", 0.5, 0, 0.5], ["Dy", "9e", 0.5, 0, 0], ["Zr", "3a", 0, 0, 0], ["S", "6c", 0, 0, 0.2691], ["S", "18h", 0.1588, 0.8412, 0.0621]], "relaxed_in": "r²SCAN+rVV10", "starting_structure": "a calculated one from the Alexandria database"}, "values": {"band_gap_eV": 2.73, "gap_type": "direct", "valence_top_at": "Γ", "conduction_bottom_at": "Γ", "least_direct_gap_eV": 2.73}, "ground_state": {"method": "r²SCAN+rVV10", "program": "our DFT code", "energy_above_hull_meV_per_atom": 2, "band_gap_eV": 2.14, "magnetic_order_without_4f_moments": "none"}, "run_times": {"this_property": ["Our DFT code, HSE06 single point with band energies (15 atoms, 25 k-points, bands at 3 k-points): 1.8 min on 16 vCPUs (Intel Xeon)."]}}